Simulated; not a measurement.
{"formula": "Sr2FeO3", "space_group": "Immm", "property": "phonon spectrum", "method": {"name": "harmonic phonons by finite displacements in r²SCAN+U", "program": "The DFT code for the forces and phonopy 4.13 for the interpolation, with our own scripts for the force constants and sums", "known_error": "In our tests of r²SCAN on magnetic insulators, mostly with a U, the highest optical frequency at Γ, without any longitudinal shift, was typically 1% from the measured one and at worst 35% (17 crystals), and the entropy, which lacks the spins' part, up to 22% too low (4)."}, "notes": ["The force constants are from frozen waves at 6 distinct wavevectors, on a superlattice that is at least 7 Å across.", "Its magnetic state has less symmetry than its space group, as has any distortion that comes with it, which can split modes, and where it makes two kinds of one named point, the softer is listed.", "The LO–TO splitting is from Born charges and ε∞ found by perturbation theory with PBEsol+U, on the crystal as relaxed in PBEsol+U, with a U of 3.5 eV on Fe, so the longitudinal modes and the highest frequency are less sure than the rest.", "The optical frequencies at Γ are without the shift of the longitudinal modes.", "On a superlattice under 10 Å across the displacements may be off by 5% or more, since it has few of the long waves on which they rest.", "The sums over the modes are given whether or not the crystal survives to each temperature, and leave out anharmonicity, thermal expansion and the spins' part.", "An instability between the calculated wavevectors could be missed, as could a weak one to a uniform strain.", "The Debye temperature is that of a Debye spectrum with the same mean frequency, and can lie far from the usual one, which rests on the sound waves.", "The dispersion's lines are in the reciprocal axes of the conventional cell, and run from Γ up to the wave that doubles the primitive cell. A point with * is interpolated, which is least sure for the lowest branches, and can make a real mode imaginary. At ζ = 0 the longitudinal modes have their shift for that direction. On a superlattice under 10 Å across, a low mode with * can be off by half or more, as one was in our test of HfVGe. The moments make some equivalent directions unlike. Each line is only one of those, and its indices don't say which.", "Wavevectors q are in the reciprocal axes of the conventional cell.", "The remaining notes are on the crystal's structure and ground state.", "In our tests on oxides, the gap in r²SCAN with a U missed measured ones by 0.5 eV on average, and was about as often too wide as too narrow.", "r²SCAN+U can choose the wrong magnetic order, or give one to a crystal that really has none."], "caution": "The crystal's structure or ground state is in some doubt; see the notes after the results.", "values": {"has_imaginary_modes": false, "highest_frequency_cm-1": 644, "optical_frequencies_at_gamma_cm-1": [117, 128, 135, 171, 172, 195, 196, 213, 278, 280, 300, 327, 451, 477, 566], "highest_longitudinal_frequency_at_gamma_cm-1": 641, "frequencies_at_zone_boundary_cm-1": {"q = (0, 0, 1)": [65, 81, 88, 96, 145, 150, 163, 174, 176, 181, 201, 278, 286, 293, 417, 518, 539, 566], "q = (0, 1/2, 1/2)": [91, 109, 121, 123, 153, 162, 191, 194, 218, 230, 243, 259, 299, 338, 382, 465, 470, 635], "q = (1/2, 0, 1/2)": [108, 110, 111, 135, 138, 154, 181, 207, 216, 241, 308, 318, 319, 325, 367, 437, 453, 560], "q = (1/2, 1/2, 0)": [110, 134, 136, 154, 169, 173, 177, 208, 214, 245, 266, 273, 292, 336, 352, 404, 412, 597]}, "dispersion_cm-1": {"(ζ, 0, 0)": {"ζ = 0": [0, 0, 0, 117, 128, 143, 172, 195, 196, 206, 213, 280, 300, 327, 381, 451, 477, 566], "ζ = 1/4*": [67, 71, 116, 122, 135, 164, 165, 188, 214, 221, 267, 293, 309, 327, 375, 446, 457, 563], "ζ = 1/2*": [108, 109, 115, 131, 139, 154, 177, 210, 219, 242, 305, 308, 319, 349, 352, 444, 447, 560], "ζ = 3/4*": [99, 99, 102, 111, 166, 168, 171, 183, 194, 214, 257, 300, 301, 302, 396, 469, 478, 564], "ζ = 1": [65, 81, 88, 96, 145, 150, 163, 174, 176, 181, 201, 278, 286, 293, 417, 518, 539, 566]}, "(0, ζ, 0)": {"ζ = 0": [0, 0, 0, 117, 128, 135, 171, 191, 195, 196, 213, 278, 300, 327, 399, 451, 477, 641], "ζ = 1/4*": [59, 87, 117, 119, 128, 156, 169, 175, 207, 229, 257, 265, 269, 366, 376, 454, 462, 641], "ζ = 1/2*": [91, 110, 114, 133, 149, 161, 191, 197, 217, 232, 244, 259, 295, 330, 407, 438, 483, 635], "ζ = 3/4*": [81, 93, 95, 101, 163, 175, 179, 188, 196, 207, 228, 249, 268, 328, 426, 429, 499, 643], "ζ = 1": [65, 81, 88, 96, 145, 150, 163, 174, 176, 181, 201, 278, 286, 293, 417, 518, 539, 566]}, "(0, 0, ζ)": {"ζ = 0": [0, 0, 0, 117, 128, 135, 171, 172, 195, 196, 229, 278, 280, 300, 422, 477, 556, 566], "ζ = 1/4*": [19, 26, 41, 112, 126, 140, 171, 173, 193, 194, 225, 278, 281, 299, 421, 482, 554, 566], "ζ = 1/2*": [37, 51, 80, 102, 119, 150, 170, 174, 186, 191, 216, 278, 282, 297, 419, 495, 550, 566], "ζ = 3/4*": [54, 73, 90, 108, 116, 160, 171, 171, 176, 186, 205, 278, 284, 295, 418, 510, 544, 566], "ζ = 1": [65, 81, 88, 96, 145, 150, 163, 174, 176, 181, 201, 278, 286, 293, 417, 518, 539, 566]}}, "density_of_states": {"bin_width_cm-1": 40, "percent_of_modes": [0, 2, 12, 14, 15, 13, 9, 9, 5, 4, 5, 6, 1, 0, 3, 3, 0]}, "mean_frequency_cm-1": 256, "mean_frequency_by_element_cm-1": {"Sr": 146, "Fe": 224, "O": 340}, "debye_temperature_of_the_mean_frequency_K": 491, "widest_gap_cm-1": 0, "zero_point_energy_meV_per_atom": 47.6, "vibrational_free_energy_meV_per_atom": {"50 K": 47, "100 K": 45, "200 K": 33, "298 K": 12, "600 K": -94, "1000 K": -292}, "vibrational_entropy_J_per_K_mol_atoms": {"50 K": 1.5, "100 K": 6.5, "200 K": 16.9, "298 K": 25.0, "600 K": 41.1, "1000 K": 53.5}, "isochoric_heat_capacity_J_per_K_mol_atoms": {"50 K": 3.9, "100 K": 11.1, "200 K": 18.7, "298 K": 21.6, "600 K": 24.0, "1000 K": 24.6}, "isochoric_specific_heat_at_298_K_J_per_g_K": 0.463, "mean_on_site_force_constant_N_per_m": {"Sr": 124, "Fe": 197, "O": 125}, "rms_displacement_along_one_axis_at_298_K_Å": {"Sr": 0.076, "Fe": 0.072, "O": 0.089}, "rms_displacement_along_one_axis_at_0_K_Å": {"Sr": 0.038, "Fe": 0.04, "O": 0.061}, "rms_displacement_by_axis_at_298_K_Å": {"Sr": {"a": 0.076, "b": 0.08, "c": 0.071}, "Fe": {"a": 0.081, "b": 0.062, "c": 0.07}, "O": {"a": 0.106, "b": 0.08, "c": 0.077}}}, "structure": {"cell": {"a": 3.532, "b": 3.942, "c": 12.936}, "sites": [["Sr", "4i", 0, 0, 0.3504], ["Fe", "2a", 0, 0, 0], ["O", "2d", 0.5, 0, 0.5], ["O", "4i", 0, 0, 0.1571]], "relaxed_in": "r²SCAN+U (U = 2.5 eV on Fe)", "starting_structure": "a calculated one from the Materials Project"}, "ground_state": {"method": "r²SCAN+U", "program": "dft", "energy_above_hull_meV_per_atom": 6, "magnetic_order": "antiferromagnetic"}, "notes_on_the_results": {"notes": ["The zone's boundary is listed only where a wave doubles the cell. The softest mode there has 58% of its kinetic energy on Sr, 24% on Fe and 18% on O, and moves the atoms mostly along a. O moves furthest.", "The spectrum has no gap wider than 6 cm⁻¹.", "The forces are those of its calculated antiferromagnetic order at 0 K.", "The remaining notes are on the crystal's structure and ground state.", "The lowest calculated mixture of competing phases rests on the fitted energy of Fe, with which that metal's compounds are usually off by 0.1 eV for each of its atoms, and seldom by over 0.3. Alloys and other metal-rich compounds of Fe are left out in r²SCAN+U, and one of them might lower the mixture."]}, "run_times": {"this_property": ["r²SCAN+U single point, 58 runs (spin-polarised): from 13 s (12 atoms, 128 k-points) to 63 s (24 atoms, 64 k-points) on 16 vCPUs (AMD EPYC), summing to 31 min.", "PBEsol+U single point, 4 runs (12 atoms, spin-polarised): from 5 s (36 k-points, light settings) to 8 s (60 k-points) on 4 vCPUs (AMD EPYC), summing to 26 s.", "PBEsol+U single point (12 atoms, 240 k-points, spin-polarised): 8 s on 16 vCPUs (AMD EPYC).", "PBEsol+U search for the lowest filling of the orbitals, 2 runs (12 atoms, 20 k-points, spin-polarised, light settings): 4 s each on 4 vCPUs (AMD EPYC).", "PBEsol+U relaxation (12 atoms, 60 k-points, spin-polarised, 6 steps): 8 s on 16 vCPUs (AMD EPYC).", "PBEsol+U single point with band energies, 2 runs (12 atoms, 240 k-points, spin-polarised): 9 s (bands at 35 k-points) and 14 s (bands at 95 k-points) on 16 vCPUs (AMD EPYC).", "PBEsol+U DFPT permittivity and Born charges with their ground state (12 atoms, 90 k-points, 144-point k-mesh for the field's response in a reduced basis, 1,080-point k-mesh for the sum of the electric susceptibility, spin-polarised): 2.9 min on 16 vCPUs (AMD EPYC).", "phonopy, phonon spectrum and thermal properties from given force constants (6 atoms): 2 s on 4 vCPUs (Intel Xeon).", "phonopy, phonon density of states from given force constants (6 atoms): 2 s on 4 vCPUs (Intel Xeon).", "phonopy, phonon dispersion from given force constants (6 atoms): 1 s on 4 vCPUs (Intel Xeon).", "Together these used 9.3 vCPU-hours."]}}